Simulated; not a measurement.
{"formula": "AgSbO3", "space_group": "Fd-3m", "property": "relaxed structure and ground state", "method": {"name": "r²SCAN", "program": "ABINIT 10.8.3", "in_general": "The crystal is relaxed with density functional theory in ABINIT, a plane-wave PAW code, using r²SCAN, a meta-GGA functional, with spin. DFT starts from a learned potential's guess (PET-MAD or PET-OMat) where that lies near the starting structure, and from the starting structure too where the guess goes far. A few collinear magnetic orders are tried wherever a moment survives, and the relaxation keeps the starting symmetry unless such an order lowers it. All this is at 0 K, for perfectly ordered crystals, without zero-point energy, spin–orbit coupling, a Hubbard U or long-range dispersion forces. ABINIT's PAW files are the JTH set, which was made with PBE.", "caveats": ["With this program's PAW files, the formation energies of some oxides, nitrides and fluorides lay 0.04 to 0.07 eV per atom from another program's in tests."]}, "structure": {"origin_choice": 2, "cell": {"a": 10.271}, "sites": [["Ag", "16c", 0, 0, 0], ["Sb", "16d", 0.5, 0.5, 0.5], ["O", "48f", 0.426, 0.125, 0.125]], "relaxed_in": "r²SCAN", "starting_structure": "a measured one from the Crystallography Open Database", "before_relaxation": {"space_group": "Fd-3m", "origin_choice": 2, "cell": {"a": 10.244}, "sites": [["Ag", "16c", 0, 0, 0], ["Sb", "16d", 0.5, 0.5, 0.5], ["O", "48f", 0.426, 0.125, 0.125]]}}, "values": {"volume_Å3_per_atom": 13.54, "density_g_per_cm3": 6.81, "formation_energy_eV_per_atom": -1.154, "band_gap_eV": 0.95, "least_direct_gap_eV": 0.95, "magnetic_order": "none"}, "measured": ["Measured at 298 K: a = 10.244 Å (Laurita et al., Inorganic Chemistry, 2013; COD 4336321). The relaxed volume is 0.8% larger. In the measured cell, the relaxed fractional coordinates put every atom within 0.01 Å of its measured place."], "notes_on_the_results": {"notes": ["Relaxed AgSbO₃: space group Fd-3m, 20 atoms in the primitive cell, 13.54 Å³ per atom, 6.81 g/cm³", "Neighbours: Ag has 6 O at 2.56 Å. Sb has 6 O at 1.97 Å [SbO₆ octahedron, angles 86 to 94°]. O has 2 Sb at 1.97 Å (135° apart) and 2 Ag at 2.56 Å. The shortest Ag–Ag distance is 3.63 Å, Ag–Sb 3.63 Å and Sb–Sb 3.63 Å.", "Formation energy: −1.154 eV per atom, from fcc Ag (space group Fm-3m), rhombohedral Sb (space group R-3m) and O₂ molecules.", "Magnetism: no moments. No lower state came from starting with parallel or opposed spins.", "Band gap (r²SCAN): 0.95 eV, direct, at Γ."]}, "run_times": {"this_calculation": ["ABINIT, r²SCAN single point, 4 runs (20 atoms): from 1.8 min (3×3×3 k-mesh, light settings) to 6.9 min (3×3×3 k-mesh, spin-polarised, light settings) on 16 vCPUs (AMD EPYC), summing to 15 min.", "The learned potential PET-OMat, finite-difference Hessian to precondition DFT's relaxation, 2 runs (20 atoms): 8 to 9 s each on 4 vCPUs (AMD EPYC).", "ABINIT, r²SCAN relaxation, 2 runs (20 atoms, 4×4×4 k-mesh): 3.2 min (1 step) and 12 min (3 steps) on 16 vCPUs (AMD EPYC).", "ABINIT, r²SCAN single point with band energies (20 atoms, 4×4×4 k-mesh, bands at 48 k-points): 5.9 min on 16 vCPUs (AMD EPYC).", "Together these used 9.8 vCPU-hours."]}}